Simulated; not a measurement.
{"material": "amorphous SiO₂/largely crystalline HfO₂ with an oxide layer of 75% Rb and 25% Ga", "family": "dipole layers between amorphous silica and largely crystalline hafnia", "design": {"dopant": "Ga", "codopant": "Rb", "share": 75}, "added_cations_1e14_per_cm2": {"Ga": 1.81, "Rb": 5.44}, "method": "Learned potentials made this structure. NEP89 quenched the two films, and PET-MAD relaxed them, and then, with every mass set to 25 u, melted the middle of the stack at 5000 K, held it at 3200 K for 4.5 ps, cooled it to 1400 K in 9 ps and then to 100 K, and relaxed it. r²SCAN at 500 eV (PAW, Γ point, dipole correction) then relaxed it for up to 12 steps, towards 0.12 eV/Å. Atoms tagged 0 stayed where the potentials put them, and those tagged 2 moved as one body. The undoped stacks' and crystalline oxides' values were calculated beforehand in the DFT code, with the same PAW files. A threshold shift is the vacuum step of a blank, which is the same stack with a layer of HfO₂, less this stack's.", "check_against_measurements": "This method missed its check: for six elements, differences between mean shifts were 0.32 V off, where 0.25 was allowed and predicting no change gives 0.44. That supports a large change's direction, and not its size. The other quantities are unchecked. No measured shift was compared for Ga. No measured shift was compared for Rb.", "limits": "There is no silicon channel, gate metal or fixed charge, and the layer was put at the interface by hand. The potentials have no explicit long-range electrostatics. PET-MAD's energies favour large dipoles more than r²SCAN's do, so it probably exaggerates differences between layers. The slab's free faces can set its gap. The melt's height is fixed by an assumed volume for each oxide, which the added thickness mostly repeats.", "note": "This is one small glass. Its step scatters from glass to glass by 0.6 to 1.2 V, depending on the layer, so only the mean of many is a prediction. A state's shares are as the DFT code divides it among the atoms, and another division would give other shares.", "zero_of_the_shifts": "The blank only adds HfO₂ to HfO₂, which should shift nothing, yet its vacuum step lies 0.26 ± 0.05 V from that of the stack with no layer, for an unknown cause. So the zero of these shifts is unsure by about that much, and those from the blank were mostly more negative than the measured ones.", "threshold_shift_of_all_cells_V": {"mean": -1.394, "standard_error": 0.114, "cells": 125, "mean_from_the_stack_with_no_layer": -1.127}, "r2SCAN": {"vacuum_step_hafnia_less_silica_eV": -0.784, "slab_gap_eV": 3.726, "highest_filled_state_shares": {"O": 0.94, "Si": 0.05, "Hf": 0.0, "Rb": 0.01, "Ga": 0.0}, "lowest_empty_state_shares": {"O": 0.55, "Si": 0.05, "Hf": 0.11, "Rb": 0.23, "Ga": 0.06}, "threshold_shift_V": -0.012, "largest_force_left_eV_per_angstrom": 0.432, "dopants": {"Ga": {"effective_coordination_number": 3.85, "oxygen_bond_angstrom": 1.849, "share_of_its_oxygens_on_Si": 0.14, "share_of_its_oxygens_on_Hf": 0.71}, "Rb": {"effective_coordination_number": 5.39, "oxygen_bond_angstrom": 2.871, "share_of_its_oxygens_on_Si": 0.54, "share_of_its_oxygens_on_Hf": 0.46}}, "Si_O_Si_bridges": 47, "oxygens_on_one_Si": 3, "O_O_bonds": 0}, "structure_from_the_learned_potentials": {"cell_angstrom": [10.5, 10.5, 29.0], "elements": "O Si O O Si O O O Si O O O Si Si O O Si O O Si Si Si O O O O O O O Si Si O O Si O Si Si O Si O O O O O O O Si O O Si O Si O Si O Si O O O Si O O O Si O O Si Si O O O O O O Hf O O Hf O Hf O Hf O O Hf O O O O O O Hf O O Hf Hf O O Hf O Hf O O O O O O Hf Hf Hf O Hf O Hf Hf O Hf O O O O Hf O O O Hf Hf O O Hf O O O Hf O O Hf O O O Hf O O O Rb Rb Rb O O Ga O O Ga Rb Rb Rb O O", "tags": "11101001111001111000000001101101110011010000100011111010011010010000101122212222121121212211212111112211211111222112112211221221122212111222122111111111111111", "positions_angstrom": [[0.495, 8.772, 12.4], [9.739, 9.634, 11.923], [5.995, 6.202, 9.132], [5.727, 4.44, 7.352], [4.372, 8.456, 11.595], [9.86, 3.636, 5.952], [4.069, 10.345, 7.69], [7.61, 7.874, 10.484], [0.856, 1.499, 11.685], [6.574, 3.802, 9.73], [8.007, 6.664, 12.813], [3.89, 1.062, 5.348], [5.192, 7.603, 6.136], [6.272, 2.335, 10.455], [0.715, 4.732, 9.862], [3.182, 5.803, 9.266], [1.534, 6.086, 9.389], [2.062, 2.992, 5.701], [9.553, 6.292, 6.11], [6.739, 4.906, 8.509], [4.602, 10.347, 6.145], [10.162, 10.208, 6.578], [0.714, 2.523, 7.888], [4.682, 3.587, 5.264], [3.867, 2.398, 7.606], [8.327, 9.211, 12.659], [2.379, 1.369, 12.262], [0.279, 1.008, 5.78], [9.408, 2.751, 9.606], [8.508, 8.669, 9.392], [3.622, 2.554, 5.987], [0.237, 6.133, 12.549], [5.791, 8.075, 12.384], [7.389, 7.961, 12.08], [6.201, 0.14, 6.313], [4.479, 6.776, 8.98], [1.389, 7.394, 12.402], [0.754, 1.093, 10.148], [4.22, 1.172, 8.632], [4.795, 2.305, 11.461], [7.399, 4.626, 5.376], [4.439, 8.884, 5.438], [8.222, 4.952, 7.823], [5.248, 6.187, 5.341], [5.709, 1.389, 9.221], [1.017, 6.368, 7.817], [5.783, 4.693, 5.759], [9.318, 7.638, 8.446], [9.098, 4.851, 14.25], [9.246, 5.596, 12.803], [3.23, 0.973, 9.867], [3.75, 1.049, 11.391], [10.236, 0.602, 12.47], [8.778, 4.847, 6.276], [4.282, 10.082, 11.852], [7.301, 9.563, 6.815], [8.658, 9.953, 6.037], [0.415, 3.052, 11.821], [1.384, 7.127, 10.612], [10.303, 7.266, 7.201], [7.388, 1.775, 11.373], [10.142, 0.188, 8.132], [4.367, 7.405, 7.506], [10.078, 3.851, 10.624], [7.586, 9.566, 8.418], [0.325, 8.695, 6.547], [10.347, 1.604, 8.899], [0.586, 2.57, 6.272], [8.958, 4.639, 11.487], [6.732, 8.081, 6.413], [9.48, 9.56, 10.342], [4.458, 8.022, 10.047], [8.784, 9.496, 21.722], [5.285, 6.774, 21.921], [1.786, 8.248, 23.307], [5.301, 5.349, 18.071], [3.527, 1.852, 23.731], [0.031, 0.411, 22.201], [5.278, 4.244, 21.724], [0.032, 5.66, 22.208], [1.889, 2.864, 17.751], [5.287, 8.247, 23.311], [3.546, 5.309, 20.064], [1.608, 0.304, 17.961], [7.033, 0.41, 22.208], [2.152, 7.846, 18.86], [7.03, 1.849, 23.736], [8.905, 5.93, 18.34], [0.035, 9.543, 23.674], [1.783, 6.773, 21.919], [7.311, 6.159, 16.405], [5.285, 3.849, 19.507], [1.781, 1.524, 21.915], [0.136, 5.465, 20.126], [8.779, 2.996, 23.312], [1.612, 9.646, 19.576], [3.519, 10.436, 19.977], [3.339, 1.602, 15.91], [9.02, 5.226, 16.26], [4.94, 10.467, 17.776], [1.779, 2.996, 23.308], [7.038, 9.543, 23.684], [2.173, 4.379, 14.934], [9.119, 0.394, 17.829], [3.534, 7.104, 23.731], [3.491, 2.708, 19.788], [7.388, 8.578, 18.725], [6.873, 6.666, 18.372], [0.042, 1.799, 17.758], [3.576, 6.48, 18.294], [0.031, 1.849, 23.732], [3.532, 5.66, 22.206], [8.784, 6.774, 21.92], [3.562, 1.477, 17.955], [1.864, 3.915, 19.619], [8.782, 1.527, 21.918], [0.357, 6.682, 18.56], [10.256, 8.486, 19.141], [3.537, 9.546, 23.682], [0.036, 7.101, 23.735], [10.468, 2.966, 19.516], [8.768, 9.864, 19.494], [5.29, 9.494, 21.726], [5.283, 1.523, 21.922], [7.046, 5.555, 20.06], [8.786, 8.247, 23.308], [7.032, 5.659, 22.209], [1.843, 5.337, 18.169], [6.998, 0.235, 20.094], [3.532, 0.41, 22.205], [7.022, 4.292, 23.685], [1.789, 9.495, 21.721], [9.086, 3.531, 17.339], [5.279, 2.998, 23.31], [7.152, 3.053, 19.478], [0.029, 0.31, 20.142], [5.414, 9.613, 19.474], [8.773, 4.246, 21.727], [7.036, 7.1, 23.736], [1.779, 4.245, 21.725], [8.764, 4.14, 19.548], [0.024, 4.292, 23.681], [3.528, 4.295, 23.682], [4.988, 2.832, 17.794], [6.974, 1.546, 16.853], [5.064, 4.652, 15.469], [2.951, 4.44, 12.142], [1.644, 7.352, 14.1], [3.318, 6.734, 16.34], [1.954, 2.779, 15.763], [5.049, 7.732, 18.931], [0.168, 6.428, 16.437], [1.832, 6.122, 15.421], [10.453, 9.366, 15.481], [8.455, 2.207, 13.654], [3.752, 9.348, 15.086], [3.117, 7.718, 12.281], [0.313, 1.921, 15.779]]}, "structure_after_r2SCAN": {"cell_angstrom": [10.5, 10.5, 29.0], "elements": "O Si O O Si O O O Si O O O Si Si O O Si O O Si Si Si O O O O O O O Si Si O O Si O Si Si O Si O O O O O O O Si O O Si O Si O Si O Si O O O Si O O O Si O O Si Si O O O O O O Hf O O Hf O Hf O Hf O O Hf O O O O O O Hf O O Hf Hf O O Hf O Hf O O O O O O Hf Hf Hf O Hf O Hf Hf O Hf O O O O Hf O O O Hf Hf O O Hf O O O Hf O O Hf O O O Hf O O O Rb Rb Rb O O Ga O O Ga Rb Rb Rb O O", "tags": "11101001111001111000000001101101110011010000100011111010011010010000101122212222121121212211212111112211211111222112112211221221122212111222122111111111111111", "positions_angstrom": [[0.66, 8.89, 12.458], [9.783, 9.564, 11.958], [5.993, 6.201, 9.13], [5.727, 4.44, 7.352], [4.32, 8.612, 11.541], [9.86, 3.636, 5.952], [4.069, 10.345, 7.69], [7.535, 7.923, 10.454], [0.794, 1.514, 11.691], [6.571, 3.797, 9.706], [7.611, 6.528, 12.695], [3.89, 1.062, 5.348], [5.192, 7.603, 6.136], [6.245, 2.354, 10.452], [0.739, 4.68, 9.826], [3.212, 5.742, 9.194], [1.572, 6.002, 9.326], [2.062, 2.992, 5.701], [9.553, 6.292, 6.11], [6.739, 4.906, 8.509], [4.602, 10.347, 6.145], [10.162, 10.208, 6.578], [0.714, 2.523, 7.888], [4.682, 3.587, 5.264], [3.867, 2.398, 7.606], [8.373, 9.081, 12.676], [2.341, 1.446, 12.23], [0.279, 1.008, 5.78], [9.367, 2.736, 9.545], [8.506, 8.666, 9.402], [3.622, 2.554, 5.987], [-0.334, 6.752, 12.193], [5.722, 8.244, 12.362], [7.293, 7.971, 12.048], [6.201, 0.14, 6.313], [4.479, 6.776, 8.98], [1.339, 7.387, 12.19], [0.73, 1.102, 10.152], [4.22, 1.172, 8.632], [4.776, 2.402, 11.416], [7.399, 4.626, 5.376], [4.439, 8.884, 5.438], [8.222, 4.952, 7.823], [5.248, 6.187, 5.341], [5.699, 1.376, 9.23], [1.017, 6.368, 7.817], [5.783, 4.693, 5.759], [9.318, 7.638, 8.446], [9.178, 4.862, 13.942], [9.028, 5.714, 12.562], [3.176, 1.096, 9.828], [3.71, 1.163, 11.349], [10.18, 0.592, 12.443], [8.778, 4.847, 6.276], [4.365, 10.243, 11.702], [7.301, 9.563, 6.815], [8.658, 9.953, 6.037], [0.305, 3.06, 11.796], [1.488, 7.048, 10.544], [10.303, 7.266, 7.201], [7.354, 1.79, 11.371], [10.142, 0.188, 8.132], [4.367, 7.405, 7.506], [10.035, 3.842, 10.553], [7.586, 9.566, 8.418], [0.325, 8.695, 6.547], [10.347, 1.604, 8.899], [0.586, 2.57, 6.272], [8.888, 4.703, 11.269], [6.732, 8.081, 6.413], [9.533, 9.472, 10.368], [4.415, 8.004, 10.046], [8.887, 9.227, 21.349], [5.387, 6.504, 21.548], [1.888, 7.978, 22.934], [5.376, 5.038, 17.7], [3.629, 1.583, 23.358], [0.134, 0.142, 21.828], [5.38, 3.975, 21.352], [0.134, 5.391, 21.835], [1.992, 2.522, 17.441], [5.389, 7.978, 22.939], [3.629, 5.045, 19.686], [1.698, -0.027, 17.605], [7.135, 0.14, 21.835], [2.25, 7.558, 18.454], [7.133, 1.58, 23.363], [8.999, 5.709, 17.983], [0.137, 9.274, 23.301], [1.885, 6.504, 21.546], [7.354, 5.918, 16.066], [5.38, 3.568, 19.157], [1.884, 1.254, 21.542], [0.241, 5.196, 19.755], [8.881, 2.727, 22.939], [1.713, 9.335, 19.226], [3.624, 10.163, 19.59], [3.45, 1.21, 15.618], [9.089, 5.03, 15.956], [5.082, 10.162, 17.432], [1.882, 2.726, 22.935], [7.14, 9.274, 23.311], [2.271, 3.949, 14.678], [9.222, 0.06, 17.472], [3.637, 6.834, 23.358], [3.59, 2.436, 19.466], [7.462, 8.294, 18.404], [6.93, 6.392, 18.008], [0.144, 1.467, 17.486], [3.668, 6.178, 17.9], [0.134, 1.579, 23.359], [3.635, 5.391, 21.833], [8.886, 6.505, 21.547], [3.678, 1.148, 17.67], [1.961, 3.632, 19.262], [8.884, 1.257, 21.546], [0.468, 6.412, 18.202], [10.369, 8.184, 18.865], [3.639, 9.276, 23.31], [0.138, 6.832, 23.362], [10.546, 2.709, 19.164], [8.868, 9.561, 19.152], [5.392, 9.225, 21.353], [5.385, 1.253, 21.549], [7.14, 5.285, 19.688], [8.888, 7.978, 22.936], [7.134, 5.39, 21.836], [1.932, 5.028, 17.781], [7.109, -0.037, 19.724], [3.634, 0.14, 21.832], [7.125, 4.022, 23.313], [1.891, 9.225, 21.348], [9.158, 3.303, 16.966], [5.381, 2.728, 22.938], [7.255, 2.79, 19.126], [0.136, 0.052, 19.755], [5.542, 9.306, 19.12], [8.876, 3.977, 21.355], [7.139, 6.83, 23.364], [1.882, 3.975, 21.352], [8.853, 3.888, 19.17], [0.127, 4.022, 23.309], [3.63, 4.025, 23.31], [5.097, 2.502, 17.474], [7.086, 1.214, 16.522], [5.137, 4.146, 15.147], [3.01, 4.484, 11.997], [1.781, 6.413, 13.442], [3.373, 6.436, 15.936], [2.04, 2.347, 15.454], [5.127, 7.443, 18.52], [0.287, 6.198, 16.075], [1.902, 5.68, 15.12], [10.757, 9.166, 15.315], [8.469, 2.213, 13.606], [4.146, 9.008, 14.916], [3.004, 8.094, 12.249], [0.376, 1.561, 15.496]]}, "run_times": ["melt and quench of 2 cells with the learned potential PET-MAD, 64 runs (158 atoms): 2,617 to 5,335 s each on 4 vCPUs (AMD EPYC, Intel Xeon).", "r²SCAN relaxation, 125 runs (158 atoms): 124 to 1,173 s each on 16 vCPUs (AMD EPYC, Intel Xeon).", "HSE06 single point, 4 runs (158 atoms): 615 to 832 s each on 16 vCPUs (Intel Xeon)."]}